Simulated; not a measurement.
{"formula": "Ca3WO6", "space_group": "P2_1/c", "property": "relaxed structure and ground state", "method": {"name": "r²SCAN", "program": "dft", "spin_orbit_shift_from": {"band gap": "r²SCAN+SOC", "formation energy": "r²SCAN+SOC"}, "in_general": "The crystal is relaxed with density functional theory in a plane-wave PAW code, using r²SCAN, a meta-GGA functional, with spin. DFT starts from a learned potential's guess (PET-MAD or PET-OMat) where that lies near the starting structure, and from the starting structure too where the guess goes far. A few collinear magnetic orders are tried wherever a moment survives, and the relaxation keeps the starting symmetry unless such an order lowers it. All this is at 0 K, for perfectly ordered crystals, without zero-point energy, spin–orbit coupling, a Hubbard U or long-range dispersion forces."}, "structure": {"cell": {"a": 5.527, "b": 5.814, "c": 9.693, "beta": 124.47}, "sites": [["Ca", "2a", 0, 0, 0], ["Ca", "4e", 0.2265, 0.0586, 0.7431], ["W", "2d", 0.5, 0, 0.5], ["O", "4e", 0.1658, 0.1755, 0.4496], ["O", "4e", 0.2609, 0.7251, 0.4279], ["O", "4e", 0.3912, 0.0545, 0.2753]], "relaxed_in": "r²SCAN", "starting_structure": "a measured one from the Crystallography Open Database", "before_relaxation": {"space_group": "P2_1/c", "cell": {"a": 5.552, "b": 5.81, "c": 9.728, "beta": 124.61}, "sites": [["Ca", "2a", 0, 0, 0], ["Ca", "4e", 0.2294, 0.0569, 0.7442], ["W", "2d", 0.5, 0, 0.5], ["O", "4e", 0.1676, 0.1755, 0.4505], ["O", "4e", 0.2641, 0.7248, 0.4306], ["O", "4e", 0.387, 0.0526, 0.2746]]}}, "values": {"volume_Å3_per_atom": 12.84, "density_g_per_cm3": 5.18, "formation_energy_eV_per_atom": -3.059, "cohesive_energy_eV_per_atom": 6.19, "band_gap_eV": 3.63, "least_direct_gap_eV": 3.86, "formation_energy_with_spin_orbit_eV_per_atom": -3.054, "band_gap_with_spin_orbit_eV": 3.56, "magnetic_order": "none"}, "measured": ["Measured at an unlisted temperature: a = 5.552 Å, b = 5.810 Å, c = 9.728 Å and β = 124.61° (Day et al., Journal of Solid State Chemistry, 2011; COD 1563081). The relaxed volume is 0.6% smaller. In the measured cell, the relaxed fractional coordinates put every atom within 0.03 Å of its measured place."], "notes_on_the_results": {"notes": ["Relaxed Ca₃WO₆: space group P2_1/c, 20 atoms in the primitive cell, 12.84 Å³ per atom, 5.18 g/cm³", "Neighbours: Ca1 has 6 O (2 at 2.27, 2 at 2.32 and 2 at 2.33 Å) [CaO₆ octahedron, angles 85 to 95°]. Ca2 has 8 O at 2.31 to 2.98 Å [1 more O at 3.38 Å]. W has 6 O (2 at 1.92, 2 at 1.93 and 2 at 1.94 Å) [WO₆ octahedron]. O1 has 1 W at 1.92 Å and 4 Ca (2 at 2.27 to 2.34 and 2 at 2.70 to 2.75 Å). O2 has 1 W at 1.94 Å and 4 Ca (3 at 2.33 to 2.56 and 1 at 2.98 Å). O3 has 1 W at 1.93 Å and 3 Ca (1 at 2.31, 1 at 2.32 and 1 at 2.38 Å). The shortest Ca–Ca distance is 3.22 Å and Ca–W 3.29 Å.", "Formation energy: −3.059 eV per atom, from fcc Ca (space group Fm-3m), bcc W (space group Im-3m) and O₂ molecules.", "Cohesive energy: 6.19 eV per atom, from free atoms. The elements' own are Ca 2.08, W 7.97, O 2.84. The calculated values leave out spin–orbit coupling, which lowers the cohesive energy of this crystal by 0.05 eV per atom, to 6.14. That estimate combines the change in its formation energy with those in the elements' own cohesive energies.", "Magnetism: no moments survive from a start with parallel spins.", "Band gap (r²SCAN): 3.63 eV, indirect, from the zone-boundary point k = (0.5, 0, 0) to Γ. The least direct gap is 3.86 eV, at Γ. Here k is in the reciprocal axes of the conventional cell.", "Band gap in r²SCAN, with spin–orbit coupling: 3.56 eV, against 3.63 eV without it. With it the least direct gap is 3.78 eV.", "In r²SCAN the coupling raises the formation energy by 0.005 eV per atom, to −3.054."]}, "run_times": {"this_calculation": ["r²SCAN single point, 2 runs (20 atoms): 8 s (24 k-points) and 16 s (36 k-points, spin-polarised) on 4 vCPUs (AMD EPYC).", "r²SCAN single point (20 atoms, 150 k-points): 8 s on 16 vCPUs (AMD EPYC).", "r²SCAN relaxation (20 atoms, 36 k-points, 5 steps): 7 s on 16 vCPUs (AMD EPYC).", "r²SCAN single point with band energies, 2 runs (20 atoms, 36 k-points): 9 s (bands at 97 k-points) and 10 s (bands at 51 k-points) on 16 vCPUs (AMD EPYC).", "r²SCAN single point with band energies (20 atoms, 36 k-points, bands at 10 k-points): 9 s on 4 vCPUs (AMD EPYC).", "r²SCAN+SOC single point with band energies (20 atoms, 24 k-points, bands at 13 k-points): 11 s on 16 vCPUs (AMD EPYC).", "Together these used 14 vCPU-minutes."]}}